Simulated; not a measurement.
{"defect": "a vacancy of O", "place": "6.3 Å from the electrode's outer plane at interface 2, in the monoclinic HfO₂", "stack": "monoclinic HfO₂(010) between Pt(111) electrodes", "series": ["A vacancy of O (3-fold in the interior), in a stack of monoclinic HfO₂(010) between Pt(111) electrodes, by its depth"], "model": "The clean cell has 248 atoms and an area of 107 Å², with sides of 11.0 and 10.2 Å. It repeats the electrode and the oxide with no vacuum, so it's a shorted capacitor with two interfaces, whose outer planes of metal are 21.2 Å apart. The electrode is 5 atomic planes of fcc Pt(111). It's strained by +2.0% and −2.7% in the plane, to fit the oxide, which has r²SCAN's lattice. The oxide has its exact formula, with no further oxygen for the electrode. From interface 1 to 2, its planes of 8 cations have 8, 16, 16, 16, 16, 16, 16 and 8 O atoms before, between and after them. The learned potential PET-MAD annealed its faces from 2200 K, with springs that kept the electrode whole and the layers from mixing. r²SCAN took the lowest of 3 such stacks, tried 28 local disturbances on it (none of the last round lowered it by over 0.06 eV), and relaxed its atoms and period. It is one model, and a real interface has many structures.", "method": "Plane-wave PAW DFT, with waves that fade out about a cutoff of 510 eV and end at 561, a shifted 2×2×1 k-mesh and 0.2 eV of Gaussian smearing, extrapolated to none. The meta-GGA r²SCAN and the screened hybrid HSE06 each relaxed all the atoms, and the meta-GGA LAK is a single point on r²SCAN's structures. Each functional's last run had a search for lower electronic states, and a free spin unless a note says otherwise. A hybrid gives the oxide the widest gap of these, and is the least suited to the metal. The learned potential PET-MAD relaxed 9 starts at this site. r²SCAN relaxed 1 of the resulting forms and the unrelaxed site, and then the lowest with its ions moved as for a higher and a lower charge. HSE06 began from r²SCAN's lowest, from any near rival of another charge, from the unrelaxed site, and with those moves if a level lay near the Fermi level. Before r²SCAN's lowest form was chosen, another learned potential relaxed 64 distortions of the best so far, which gave no new form to try. The lattice is the clean stack's. Every formation energy includes r²SCAN's step to a 4×4×1 mesh, which is +0.02 eV. The oxide's band edges are its bulk's in the same functional, lined up by the potential at its inner atoms. The cell is neutral, so any charge on the defect comes from the electrodes, whose Fermi level sets it. Every value is for this cell's 9.4 × 10¹³ defects per cm², with no correction to a lone defect. Inside the oxide that density favours smaller charges, lowers a positive defect's levels and raises a negative one's. No value has vibrations or temperature.", "known_errors": "Against 10 measured barriers for electrons, in stacks with stoichiometric interfaces, HSE06 was 1.34 eV off on average (42% of their size), mostly too low. That failed our check, as it did no better between like cases than predicting no change. Against 8 measured barriers for electrons, in stacks with oxidised interfaces, HSE06 was 0.80 eV off on average (25% of their size), mostly too low. That failed our check, as it did no better between like cases than predicting no change. A defect's shift of the barrier had the measured sign in 9 of 9 cases in HSE06, as a median over sites, though 7 of those medians were under 0.1 eV. No formation energy or size of a shift was checked. Where this model's barriers differ from a real gate's, a defect inside the oxide can take another charge there, and its energy differs by about its charge times that. In r²SCAN, doubling the cell's area (at one k-point) lowered the formation energies of charged defects inside the oxide by 0.07 to 0.21 eV in HfO₂ (four cases, averaging 3.5% of their mean size) and by 0.4 to 0.5 eV in SiO₂ (three, 23%). It moved two in amorphous Al₂O₃ by −0.1 and +0.7 eV, the second of which had rebuilt the small cell's glass, and two at an interface by up to 0.06 eV. A harder search, from other random starts, agreed within 0.02 eV in 22 of 23 sampled cases, and lowered one O vacancy in a glass by 1.4 eV (23%). Both used only PET-MAD. Further starts from another learned potential lowered 5 of 50 cases by over 0.1 eV, by a median of 0.4 eV (19%) and up to 4.8, and the method says whether this case had those. No search annealed, so a lower form can still be missed, above all in a glass.", "notes": ["In HSE06 and r²SCAN the bonding also changed over 5 Å from the defect (O220–Hf237, Hf234–O241 and Hf240–O243), which is particular to this model, and the bands' shifts include that dipole. Atoms there moved by up to 1.1 Å, so in another cell the energy could differ by half an eV or more.", "By a continuum model that is good to about a factor of two, with a charge of +2 its periodic copies raise the formation energy by roughly 0.2 eV, against a lone defect's between the same electrodes.", "With a free spin HSE06 makes a false magnet of this electrode (0.34 μB on its average atom), which its values here include.", "With a free spin LAK makes a false magnet of this electrode (0.29 μB on its average atom), which its values here include.", "In HSE06 and LAK the spins of far atoms differ from the clean stack's, which adds noise to that energy."], "conventions": "A formation energy exchanges atoms with O₂ molecules. Edges and peaks count from the Fermi level, and the near atoms' places from the defect, with z rising through the oxide from interface 1 to 2. The barrier runs from the Fermi level to the oxide's conduction edge, and HSE06's is for its own relaxed stack. The bands' shift fades towards a far electrode because the two are shorted. A peak is one in the density of Kohn–Sham states on the oxide's atoms near the defect, between −5 and +2.8 eV, and isn't a charge transition level. An orbital of both spins that lay wholly on those atoms would count as two states. The defect's charge state counts from the clean site, and is inferred from the count of electrons, the spin and the electrode's gain of Bader electrons, where those agree. Other charge states are given if they were found within 0.7 eV in r²SCAN, or 0.35 in HSE06. The electrode's gain is a tenth to four fifths of the charge, since the oxide's polarisation offsets part of it, and its outer layer can take part. The energy of moving this site's O atom elsewhere is the vacancy's formation energy plus that of the O in its new place, in a separate cell with r²SCAN's structure, so the two don't interact. A negative scavenging energy means that the electrode's interior would take it. An O that is added at the interface often takes another's site and pushes that one along it or into the oxide, so its energy depends on this model's structure.", "the_site_in_the_clean_stack_in_r²SCAN": [{"atom": "O207", "bonds_angstrom": ["Hf 2.02", "Hf 2.09", "Hf 2.16"], "bader_charge": -1.34}], "formation_energy_eV": {"HSE06": 4.8, "LAK": 4.95, "r²SCAN": 5.03}, "inferred_charge_state": {"HSE06": "+2", "LAK": "+2", "r²SCAN": "+2"}, "scavenging_energies_eV": {"between the electrode's inner atoms": {"HSE06": 5.96, "LAK": 6.21, "r²SCAN": 6.12}}, "moving_its_O_to_the_nearer_interface_eV": {"HSE06": 2.4, "LAK": 2.46, "r²SCAN": 2.3}, "electron_barrier_of_the_clean_interface_eV": {"HSE06": 2.45, "LAK": 2.22, "r²SCAN": 2.11}, "agreement_of_the_functionals": {"formation_energy": "the same sign in all, with a spread of 0.23 eV, or 5% of its mean size"}, "relaxed_structure": {"HSE06": {"bonds_angstrom": {"Hf191": {"O183": 2.02, "O176": 2.03, "O179": 2.1, "O204": 2.11, "O200": 2.12, "O195": 2.15}, "Hf214": {"O228": 1.99, "O231": 2.01, "O222": 2.05, "O217": 2.11, "O202": 2.12, "O198": 2.25}, "Hf209": {"O221": 1.98, "O217": 2.05, "O227": 2.07, "O193": 2.09, "O200": 2.16, "O201": 2.2}}, "distances_across_the_vacancy_angstrom": {"Hf214–Hf209": {"now": 3.71, "clean": 3.35}, "Hf191–Hf209": {"now": 3.8, "clean": 3.39}, "Hf191–Hf214": {"now": 4.5, "clean": 3.94}}, "new_bonds_between_host_atoms_angstrom": {"O220–Hf237": 2.58, "Hf234–O241": 2.61, "Hf240–O243": 2.66}, "broken_bonds_angstrom": {"O218–Hf234": 3.32, "O227–Hf234": 3.18}, "largest_move_of_a_host_atom_angstrom": {"within 5 Å": 0.37, "beyond": 1.02}, "near_atoms_angstrom": {"O200": [-1.44, -1.64, -0.56], "Hf191": [0.37, -1.51, -1.67], "Hf209": [-2.14, -0.15, 0.84], "O217": [-1.02, 1.29, 1.77], "Hf214": [0.98, 1.79, 1.33], "O195": [2.21, -1.11, -0.63], "O227": [-1.0, -1.53, 1.88], "O183": [1.06, 0.22, -2.44], "O193": [-2.29, 1.18, -0.76], "O231": [1.21, 0.18, 2.5], "O202": [2.32, 1.76, -0.32], "O198": [0.02, 2.92, -0.37], "O204": [0.77, -3.19, -0.46], "Hf216": [-0.71, -3.39, 1.05], "Hf187": [3.15, 0.32, -1.82], "Hf185": [-1.56, 2.71, -1.9], "O179": [-1.21, -1.61, -3.06], "O201": [-3.95, -0.71, -0.28], "O222": [2.82, 2.03, 2.19], "O228": [0.36, 3.37, 2.36], "O221": [-3.54, -0.43, 2.21], "O176": [1.15, -2.79, -3.04]}}, "r²SCAN": {"bonds_angstrom": {"Hf191": {"O183": 2.02, "O176": 2.03, "O179": 2.1, "O204": 2.11, "O200": 2.12, "O195": 2.15}, "Hf214": {"O228": 1.99, "O231": 2.01, "O222": 2.05, "O217": 2.11, "O202": 2.13, "O198": 2.25}, "Hf209": {"O221": 1.98, "O217": 2.06, "O227": 2.06, "O193": 2.08, "O200": 2.17, "O201": 2.21}}, "distances_across_the_vacancy_angstrom": {"Hf214–Hf209": {"now": 3.71, "clean": 3.35}, "Hf191–Hf209": {"now": 3.79, "clean": 3.39}, "Hf191–Hf214": {"now": 4.5, "clean": 3.94}}, "new_bonds_between_host_atoms_angstrom": {"O220–Hf237": 2.49, "Hf234–O241": 2.55, "Hf240–O243": 2.51}, "broken_bonds_angstrom": {"O218–Hf234": 3.34, "O227–Hf234": 3.22}, "largest_move_of_a_host_atom_angstrom": {"within 5 Å": 0.37, "beyond": 1.06}}}, "electrons": {"HSE06": {"oxide_edges_nearest_the_defect_in_the_clean_stack_eV": {"valence": -3.19, "conduction": 2.49}, "those_edges_as_the_layer_of_defects_shifts_them_eV": {"valence": -3.59, "conduction": 2.1}, "peaks_that_it_adds_in_that_gap": [{"eV": 1.81, "state": "empty", "states_on_the_near_atoms": 1.6, "mostly_on": ["Hf214", "Hf191", "Hf209"]}], "bader_electrons_gained_by_the_electrode": 0.89, "bader_charges": {"Hf191": 2.73, "Hf214": 2.72, "Hf209": 2.75}, "their_changes_from_the_clean_stack": {"Hf191": -0.04, "Hf214": -0.07, "Hf209": -0.02}, "spin_on_the_near_atoms_muB": 0.0, "shift_of_the_oxide's_bands_eV_by_distance_from_that_interface": {"4 Å": -0.31, "8 Å": -0.41, "11 Å": -0.33, "14 Å": -0.23, "17 Å": -0.12}}, "LAK": {"oxide_edges_nearest_the_defect_in_the_clean_stack_eV": {"valence": -2.55, "conduction": 2.26}, "those_edges_as_the_layer_of_defects_shifts_them_eV": {"valence": -2.89, "conduction": 1.91}, "peaks_that_it_adds_in_that_gap": [{"eV": 1.4, "state": "empty", "states_on_the_near_atoms": 1.6, "mostly_on": ["Hf214", "Hf191", "Hf209"]}], "bader_electrons_gained_by_the_electrode": 0.94, "bader_charges": {"Hf191": 2.73, "Hf214": 2.72, "Hf209": 2.75}, "their_changes_from_the_clean_stack": {"Hf191": -0.04, "Hf214": -0.07, "Hf209": -0.02}, "spin_on_the_near_atoms_muB": 0.0, "shift_of_the_oxide's_bands_eV_by_distance_from_that_interface": {"4 Å": -0.28, "8 Å": -0.36, "12 Å": -0.31, "14 Å": -0.21, "17 Å": -0.11}}, "r²SCAN": {"oxide_edges_nearest_the_defect_in_the_clean_stack_eV": {"valence": -2.44, "conduction": 2.15}, "those_edges_as_the_layer_of_defects_shifts_them_eV": {"valence": -2.78, "conduction": 1.8}, "peaks_that_it_adds_in_that_gap": [{"eV": 1.49, "state": "empty", "states_on_the_near_atoms": 1.6, "mostly_on": ["Hf214", "Hf191", "Hf209"]}], "bader_electrons_gained_by_the_electrode": 0.89, "bader_charges": {"Hf191": 2.69, "Hf214": 2.67, "Hf209": 2.7}, "their_changes_from_the_clean_stack": {"Hf191": -0.04, "Hf214": -0.07, "Hf209": -0.02}, "spin_on_the_near_atoms_muB": 0.0, "shift_of_the_oxide's_bands_eV_by_distance_from_that_interface": {"4 Å": -0.28, "8 Å": -0.36, "12 Å": -0.31, "14 Å": -0.21, "17 Å": -0.11}}}, "run_times": ["search of the defect's forms with the learned potential PET-MAD, 3 runs (247 to 249 atoms): 182 to 374 s each on 16 vCPUs (AMD EPYC).", "relaxation with r²SCAN, 9 runs (248 to 249 atoms): 144 to 555 s each on 16 vCPUs (AMD EPYC, Intel Xeon).", "single point with r²SCAN, 6 runs (248 to 249 atoms): 288 to 1,015 s each on 32 vCPUs (AMD EPYC).", "relaxation with r²SCAN, 4 runs (247 atoms): 1,249 to 2,446 s each on 32 vCPUs (AMD EPYC 9755, Intel Xeon).", "relaxations with a learned potential, and not DFT, 3 runs (247 to 249 atoms): 11 to 12 s each on one shared H100.", "single point with r²SCAN, 2 runs (247 atoms): 21 to 51 s each on one H100.", "relaxation with r²SCAN (248 atoms): 24 s on one H100.", "single point with HSE06, 5 runs (248 to 249 atoms): 98 to 614 s each on one H200.", "relaxation with HSE06 (248 atoms): 168 s on one H200.", "relaxation with HSE06, 4 runs (247 to 248 atoms): 131 to 273 s each on one H100.", "single point with HSE06 (247 atoms): 352 s on one H100.", "single point with LAK (248 atoms): 2,996 s on 32 vCPUs (AMD EPYC).", "single point with LAK (247 atoms): 79 s on one H100.", "survey of an interstitial's places with the learned potential PET-MAD, 2 runs (249 atoms): 118 to 213 s each on 16 vCPUs (AMD EPYC).", "single point with LAK, 3 runs (248 to 249 atoms): 590 to 831 s each on 16 vCPUs (AMD EPYC).", "single point with PBEsol, 3 runs (248 to 249 atoms): 451 to 651 s each on 32 vCPUs (AMD EPYC)."]}